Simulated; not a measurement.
{"material": "amorphous SiO₂/largely crystalline HfO₂ with an oxide layer of 50% La and 50% Mo", "family": "dipole layers between amorphous silica and largely crystalline hafnia", "design": {"dopant": "La", "codopant": "Mo", "share": 50}, "added_cations_1e14_per_cm2": {"La": 3.63, "Mo": 3.63}, "method": "Learned potentials made this structure. NEP89 quenched the two films, and PET-MAD relaxed them, and then, with every mass set to 25 u, melted the middle of the stack at 5000 K, held it at 3200 K for 4.5 ps, cooled it to 1400 K in 9 ps and then to 100 K, and relaxed it. r²SCAN at 500 eV (PAW, Γ point, dipole correction) then relaxed it for up to 12 steps, towards 0.12 eV/Å. Atoms tagged 0 stayed where the potentials put them, and those tagged 2 moved as one body. The undoped stacks' and crystalline oxides' values were calculated beforehand in the DFT code, with the same PAW files. A threshold shift is the vacuum step of a blank, which is the same stack with a layer of HfO₂, less this stack's.", "check_against_measurements": "This method missed its check: for six elements, differences between mean shifts were 0.32 V off, where 0.25 was allowed and predicting no change gives 0.44. That supports a large change's direction, and not its size. The other quantities are unchecked. No measured shift was compared for Mo.", "limits": "There is no silicon channel, gate metal or fixed charge, and the layer was put at the interface by hand. The potentials have no explicit long-range electrostatics. PET-MAD's energies favour large dipoles more than r²SCAN's do, so it probably exaggerates differences between layers. The slab's free faces can set its gap. The melt's height is fixed by an assumed volume for each oxide, which the added thickness mostly repeats.", "note": "This is one small glass. Its step scatters from glass to glass by 0.6 to 1.2 V, depending on the layer, so only the mean of many is a prediction. A state's shares are as the DFT code divides it among the atoms, and another division would give other shares.", "zero_of_the_shifts": "The blank only adds HfO₂ to HfO₂, which should shift nothing, yet its vacuum step lies 0.26 ± 0.05 V from that of the stack with no layer, for an unknown cause. So the zero of these shifts is unsure by about that much, and those from the blank were mostly more negative than the measured ones.", "threshold_shift_of_all_cells_V": {"mean": -0.446, "standard_error": 0.066, "cells": 127, "mean_from_the_stack_with_no_layer": -0.179}, "r2SCAN": {"vacuum_step_hafnia_less_silica_eV": -0.16, "slab_gap_eV": 2.527, "highest_filled_state_shares": {"O": 0.95, "Si": 0.0, "Hf": 0.04, "Mo": 0.0, "La": 0.0}, "lowest_empty_state_shares": {"O": 0.39, "Si": 0.0, "Hf": 0.02, "Mo": 0.53, "La": 0.06}, "threshold_shift_V": -0.867, "largest_force_left_eV_per_angstrom": 0.117, "dopants": {"La": {"effective_coordination_number": 5.29, "oxygen_bond_angstrom": 2.4, "share_of_its_oxygens_on_Si": 0.09, "share_of_its_oxygens_on_Hf": 0.5}, "Mo": {"effective_coordination_number": 3.98, "oxygen_bond_angstrom": 1.777, "share_of_its_oxygens_on_Si": 0.06, "share_of_its_oxygens_on_Hf": 0.31}}, "Si_O_Si_bridges": 46, "oxygens_on_one_Si": 4, "O_O_bonds": 0}, "structure_from_the_learned_potentials": {"cell_angstrom": [10.5, 10.5, 30.0], "elements": "O Si O Si O O O O O O Si O Si O O O O Si O Si O O O Si O O Si O O O O Si Si Si O O Si O Si O O O O O O O Si Si Si O Si O Si Si O Si O O O O Si O Si Si O O O O O O Si O O Hf O O O O O O O Hf O O Hf O O Hf Hf Hf Hf O O O O O Hf O O O O O Hf O Hf Hf Hf O Hf O Hf Hf O O O Hf O Hf Hf O O O O Hf O O O O O O Hf O O Hf O O Hf O O Hf Hf O O O Mo O O La Mo O O La O O O O O O O La Mo O O Mo O O O O O La", "tags": "10001100010110110101101110011001111100011100111000100111100001000000010011211212221112221112221121211221212112211211211221221222211222112112221111111111111111111111111111", "positions_angstrom": [[1.487, 3.878, 9.363], [8.499, 0.38, 6.331], [6.005, 5.307, 7.924], [9.253, 5.872, 6.866], [6.854, 1.848, 12.023], [6.773, 3.656, 10.002], [2.183, 1.842, 8.112], [8.112, 10.235, 7.774], [0.698, 2.908, 6.192], [6.056, 8.976, 9.112], [9.8, 2.844, 7.039], [9.31, 5.319, 10.212], [1.029, 2.3, 9.126], [5.594, 0.103, 7.305], [2.684, 3.428, 11.593], [8.652, 0.039, 12.218], [1.512, 9.627, 7.781], [6.172, 8.274, 10.553], [10.091, 1.973, 8.375], [8.96, 6.843, 9.763], [4.252, 4.026, 9.479], [7.318, 10.379, 5.319], [7.068, 0.726, 9.82], [2.842, 4.278, 10.208], [6.002, 8.1, 16.125], [7.854, 5.862, 6.034], [1.434, 7.113, 6.017], [10.332, 8.685, 13.022], [2.785, 8.43, 9.73], [1.994, 0.681, 5.752], [9.397, 4.352, 7.405], [0.313, 7.525, 11.973], [9.098, 9.666, 13.532], [1.346, 2.499, 11.882], [10.277, 6.07, 12.486], [4.776, 7.55, 11.079], [5.011, 2.874, 6.116], [5.503, 6.865, 5.816], [4.252, 7.87, 5.824], [7.492, 7.29, 10.411], [1.983, 7.738, 12.028], [1.085, 1.564, 10.548], [9.069, 6.907, 8.13], [4.816, 9.271, 5.108], [10.131, 7.756, 10.501], [2.781, 5.865, 10.504], [6.822, 3.44, 11.63], [2.5, 8.381, 8.172], [2.096, 2.129, 6.508], [8.59, 2.023, 6.309], [3.15, 7.367, 10.879], [5.71, 4.23, 5.535], [5.738, 3.947, 8.8], [9.595, 4.769, 11.721], [2.364, 8.152, 15.483], [7.262, 0.409, 11.418], [0.076, 3.525, 11.916], [1.685, 7.072, 7.637], [0.053, 6.23, 5.898], [9.991, 10.393, 6.025], [1.025, 9.971, 6.251], [5.556, 4.027, 12.42], [6.66, 10.376, 8.487], [6.28, 5.552, 6.323], [3.852, 8.416, 7.291], [5.303, 1.534, 5.234], [3.381, 3.003, 6.082], [5.571, 2.79, 7.661], [1.128, 8.597, 5.422], [7.787, 8.786, 14.014], [5.718, 0.02, 5.682], [2.946, 6.941, 5.331], [0.818, 2.785, 20.247], [9.922, 6.674, 20.795], [6.39, 9.273, 23.072], [4.742, 0.507, 17.605], [7.595, 3.052, 14.684], [6.387, 4.027, 23.073], [4.759, 9.509, 14.007], [8.14, 3.7, 24.884], [8.139, 8.952, 24.885], [4.637, 5.141, 23.367], [6.438, 2.904, 18.817], [4.647, 5.512, 21.285], [9.983, 1.459, 20.82], [9.888, 9.275, 23.068], [1.146, 1.258, 24.832], [8.138, 10.39, 23.359], [2.884, 3.158, 20.387], [8.148, 9.419, 19.656], [6.367, 1.62, 20.829], [9.891, 1.3, 22.878], [4.64, 1.258, 24.831], [2.886, 4.028, 23.074], [1.534, 1.534, 13.104], [5.395, 2.84, 16.293], [4.64, 10.388, 23.36], [8.108, 5.323, 21.23], [1.136, 3.698, 24.892], [2.809, 2.464, 18.513], [2.028, 7.5, 18.462], [6.389, 6.551, 22.882], [2.888, 7.804, 24.463], [2.848, 10.056, 19.024], [2.888, 2.552, 24.459], [0.997, 9.285, 19.516], [9.889, 2.554, 24.46], [4.984, 10.499, 21.157], [2.83, 6.476, 20.726], [1.134, 8.952, 24.886], [1.138, 5.139, 23.366], [8.045, 4.299, 19.484], [5.485, 6.798, 13.764], [2.891, 1.305, 22.871], [8.168, 0.154, 21.268], [4.82, 9.64, 19.425], [4.634, 3.698, 24.887], [6.236, 6.809, 20.687], [9.695, 0.245, 16.874], [9.892, 4.024, 23.073], [8.131, 1.262, 24.829], [9.784, 0.295, 19.129], [1.145, 6.511, 24.836], [1.137, 10.391, 23.358], [2.763, 4.882, 19.459], [2.893, 6.554, 22.879], [2.887, 9.279, 23.077], [9.888, 6.55, 22.882], [8.14, 6.51, 24.837], [8.05, 7.841, 20.998], [2.391, 0.826, 17.407], [6.387, 1.301, 22.873], [4.64, 8.948, 24.885], [6.389, 7.802, 24.464], [0.9, 0.01, 21.158], [6.753, 5.744, 19.019], [9.889, 7.807, 24.461], [4.715, 2.662, 20.836], [1.083, 5.389, 21.324], [6.386, 2.553, 24.457], [8.14, 5.14, 23.364], [4.639, 6.508, 24.841], [6.412, 9.501, 11.634], [6.609, 0.394, 19.2], [8.604, 4.118, 15.623], [0.538, 1.822, 17.093], [10.222, 4.226, 15.078], [5.512, 4.493, 14.5], [5.987, 8.355, 14.409], [4.35, 7.857, 20.338], [8.715, 3.824, 17.411], [2.21, 10.103, 13.977], [6.45, 8.344, 19.115], [2.214, 5.54, 16.508], [0.907, 9.742, 17.306], [1.231, 7.834, 20.883], [7.655, 1.268, 16.779], [9.731, 5.38, 19.167], [10.346, 6.989, 16.533], [8.03, 7.157, 17.386], [6.106, 1.737, 17.477], [2.903, 0.83, 15.575], [8.13, 4.255, 12.216], [1.599, 7.18, 16.733], [8.397, 9.338, 17.457], [9.778, 8.123, 19.27], [7.593, 5.62, 15.452], [8.241, 2.638, 20.63], [9.721, 10.411, 14.824], [0.911, 3.99, 17.936]]}, "structure_after_r2SCAN": {"cell_angstrom": [10.5, 10.5, 30.0], "elements": "O Si O Si O O O O O O Si O Si O O O O Si O Si O O O Si O O Si O O O O Si Si Si O O Si O Si O O O O O O O Si Si Si O Si O Si Si O Si O O O O Si O Si Si O O O O O O Si O O Hf O O O O O O O Hf O O Hf O O Hf Hf Hf Hf O O O O O Hf O O O O O Hf O Hf Hf Hf O Hf O Hf Hf O O O Hf O Hf Hf O O O O Hf O O O O O O Hf O O Hf O O Hf O O Hf Hf O O O Mo O O La Mo O O La O O O O O O O La Mo O O Mo O O O O O La", "tags": "10001100010110110101101110011001111100011100111000100111100001000000010011211212221112221112221121211221212112211211211221221222211222112112221111111111111111111111111111", "positions_angstrom": [[1.495, 3.895, 9.334], [8.499, 0.38, 6.331], [6.005, 5.307, 7.924], [9.253, 5.872, 6.866], [6.816, 1.893, 12.001], [6.773, 3.687, 10.0], [2.183, 1.842, 8.112], [8.112, 10.235, 7.774], [0.698, 2.908, 6.192], [6.067, 8.974, 9.097], [9.8, 2.844, 7.039], [9.326, 5.356, 10.214], [1.03, 2.315, 9.126], [5.594, 0.103, 7.305], [2.689, 3.434, 11.566], [8.636, 0.093, 12.181], [1.512, 9.627, 7.781], [6.174, 8.298, 10.552], [10.091, 1.973, 8.375], [8.967, 6.874, 9.768], [4.246, 4.04, 9.455], [7.318, 10.379, 5.319], [7.039, 0.757, 9.799], [2.843, 4.293, 10.195], [5.938, 8.21, 16.083], [7.854, 5.862, 6.034], [1.434, 7.113, 6.017], [10.321, 8.76, 13.006], [2.789, 8.434, 9.723], [1.994, 0.681, 5.752], [9.397, 4.352, 7.405], [0.294, 7.583, 11.976], [9.068, 9.728, 13.511], [1.337, 2.535, 11.891], [10.25, 6.134, 12.492], [4.774, 7.579, 11.063], [5.011, 2.874, 6.116], [5.503, 6.865, 5.816], [4.252, 7.87, 5.824], [7.5, 7.321, 10.415], [1.968, 7.753, 12.015], [1.068, 1.6, 10.553], [9.069, 6.907, 8.13], [4.816, 9.271, 5.108], [10.128, 7.806, 10.492], [2.79, 5.878, 10.501], [6.811, 3.494, 11.64], [2.5, 8.381, 8.172], [2.096, 2.129, 6.508], [8.59, 2.023, 6.309], [3.149, 7.38, 10.883], [5.71, 4.23, 5.535], [5.738, 3.947, 8.8], [9.597, 4.817, 11.73], [2.243, 8.224, 15.48], [7.24, 0.458, 11.401], [0.096, 3.592, 11.915], [1.685, 7.072, 7.637], [0.053, 6.23, 5.898], [9.991, 10.393, 6.025], [1.025, 9.971, 6.251], [5.555, 4.114, 12.402], [6.66, 10.376, 8.487], [6.28, 5.552, 6.323], [3.852, 8.416, 7.291], [5.303, 1.534, 5.234], [3.381, 3.003, 6.082], [5.571, 2.79, 7.661], [1.128, 8.597, 5.422], [7.755, 8.83, 13.949], [5.718, 0.02, 5.682], [2.946, 6.941, 5.331], [0.625, 2.926, 20.233], [9.744, 6.816, 20.78], [6.194, 9.448, 23.055], [4.571, 0.608, 17.612], [7.455, 3.147, 14.677], [6.192, 4.201, 23.056], [4.744, 9.592, 13.949], [7.944, 3.875, 24.867], [7.944, 9.126, 24.868], [4.442, 5.315, 23.35], [6.266, 3.034, 18.781], [4.465, 5.665, 21.264], [9.782, 1.607, 20.805], [9.693, 9.449, 23.052], [0.95, 1.432, 24.815], [7.942, 10.564, 23.342], [2.717, 3.268, 20.427], [7.967, 9.56, 19.65], [6.196, 1.761, 20.816], [9.696, 1.474, 22.86], [4.444, 1.432, 24.814], [2.69, 4.202, 23.057], [1.502, 1.587, 13.121], [5.219, 2.912, 16.263], [4.444, 10.563, 23.342], [7.903, 5.473, 21.204], [0.941, 3.873, 24.875], [2.655, 2.539, 18.569], [1.862, 7.592, 18.456], [6.193, 6.725, 22.865], [2.692, 7.979, 24.446], [2.673, 10.153, 19.035], [2.692, 2.726, 24.442], [0.817, 9.427, 19.531], [9.693, 2.728, 24.443], [4.8, 10.648, 21.13], [2.653, 6.617, 20.71], [0.939, 9.126, 24.869], [0.943, 5.313, 23.349], [7.859, 4.439, 19.473], [5.454, 6.866, 13.734], [2.696, 1.479, 22.854], [7.98, 0.307, 21.25], [4.648, 9.764, 19.417], [4.439, 3.873, 24.87], [6.058, 6.944, 20.663], [9.557, 0.356, 16.87], [9.696, 4.198, 23.056], [7.936, 1.436, 24.812], [9.588, 0.447, 19.106], [0.949, 6.685, 24.818], [0.942, 10.565, 23.341], [2.58, 4.979, 19.483], [2.698, 6.729, 22.862], [2.692, 9.453, 23.06], [9.693, 6.724, 22.865], [7.945, 6.684, 24.82], [7.869, 7.993, 20.989], [2.242, 0.92, 17.424], [6.191, 1.475, 22.856], [4.444, 9.122, 24.868], [6.194, 7.976, 24.447], [0.701, 0.168, 21.143], [6.574, 5.873, 18.981], [9.693, 7.981, 24.444], [4.564, 2.824, 20.841], [0.882, 5.546, 21.295], [6.191, 2.727, 24.44], [7.945, 5.314, 23.347], [4.443, 6.682, 24.824], [6.387, 9.547, 11.608], [6.44, 0.532, 19.178], [8.491, 4.182, 15.638], [0.411, 1.924, 17.086], [10.097, 4.297, 15.066], [5.411, 4.54, 14.516], [5.959, 8.42, 14.368], [4.174, 7.988, 20.312], [8.611, 3.876, 17.427], [2.235, 10.131, 13.97], [6.284, 8.472, 19.104], [2.064, 5.617, 16.525], [0.748, 9.85, 17.321], [1.058, 7.986, 20.876], [7.497, 1.374, 16.772], [9.521, 5.54, 19.133], [10.208, 7.075, 16.515], [7.928, 7.262, 17.417], [5.946, 1.835, 17.471], [2.791, 0.839, 15.598], [8.137, 4.285, 12.204], [1.459, 7.254, 16.733], [8.259, 9.455, 17.443], [9.604, 8.264, 19.27], [7.475, 5.683, 15.504], [8.056, 2.793, 20.618], [9.628, 10.494, 14.807], [0.756, 4.08, 17.986]]}, "run_times": ["melt and quench of 2 cells with the learned potential PET-MAD, 64 runs (170 atoms): 2,538 to 6,444 s each on 4 vCPUs (AMD EPYC, Intel Xeon).", "r²SCAN relaxation, 128 runs (170 atoms): 143 to 1,009 s each on 16 vCPUs (AMD EPYC, Intel Xeon).", "HSE06 single point, 4 runs (170 atoms): 505 to 1,265 s each on 16 vCPUs (AMD EPYC, Intel Xeon)."]}